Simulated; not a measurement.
{"formula": "La4Co3Ge8", "space_group": "Pmm2", "property": "orbital make-up of the electronic states", "method": {"name": "r²SCAN, with Löwdin's projections of the states", "program": "our DFT code", "known_error": "In our tests on 61 crystals, our DFT code and VASP agreed within 0.05 eV on a centre and 1 point on a share nine times in ten, but another choice of orbitals often changes a share by 10 to 60% of itself, and typically moves a centre by 0.1 eV, or by 0.3 for an early metal's d and 0.7 for a metal's p."}, "notes": ["Our DFT code projects the states on free atoms' orbitals, made orthogonal by Löwdin's method, and our own script averages over energy, so counts and shares are approximate.", "A shell's centre is the mean energy of the middle 80% of its filled states, over all its element's atoms, and its marks are the means around their 10% and 90% points. Its count includes its share of the bonds, so a formally empty shell has one too.", "Energies are from the Fermi level, and states are counted down to −12 eV, or −17 for La 5d, Ge 4s and Ge 4p. A shell may have gaps between its marks, so its centre is a mean and needn't be a level. Weight in a distant band can pull a mark far out, and the centre too.", "Densities of states are of both spins, and are converged to about 5%, except beside narrow peaks and in dips. Those at the Fermi level are averaged over about 0.1 eV, so beside a steep edge they take in its tail.", "The rest of the states lies in shells that aren't named, such as most elements' outer s, or in no orbital, as between the atoms. Most metals' empty p shells aren't projected on, so their neighbours' counts and shares take in part of that weight.", "The d shell of La is wide enough to take in part of the neighbours' states, so its weight in the filled states and at the Fermi level can be too high.", "The f shell of La is empty in the free atom, so its count is mixed in from other states, and its weight in the filled states and at the Fermi level depends much on the projection.", "The remaining notes are on the crystal's structure and ground state.", "r²SCAN puts the magnetic metals Cr, Fe and Co too low in energy beside many of their compounds, so one that has been made can seem unstable, most of all where that element is among its competing phases.", "r²SCAN can give a metal moments that are too large, or that the real one lacks, and can choose the wrong order."], "structure": {"cell": {"a": 4.194, "b": 4.315, "c": 16.984}, "sites": [["La", "1a", 0, 0, 0], ["La", "1b", 0, 0.5, 0.4969], ["La", "1c", 0.5, 0, 0.778], ["La", "1d", 0.5, 0.5, 0.2851], ["Co", "1a", 0, 0, 0.2031], ["Co", "1b", 0, 0.5, 0.7053], ["Co", "1c", 0.5, 0, 0.5709], ["Ge", "1a", 0, 0, 0.3439], ["Ge", "1a", 0, 0, 0.637], ["Ge", "1b", 0, 0.5, 0.1379], ["Ge", "1b", 0, 0.5, 0.8428], ["Ge", "1c", 0.5, 0, 0.1388], ["Ge", "1c", 0.5, 0, 0.4345], ["Ge", "1d", 0.5, 0.5, 0.6369], ["Ge", "1d", 0.5, 0.5, 0.9318]], "relaxed_in": "r²SCAN", "starting_structure": "a guess, made by putting other elements into another crystal's structure, and relaxing or resizing it with learned potentials"}, "values": {"filled_shells": {"La 5d": {"electrons_per_atom": 2.2, "centre_eV": -2.57, "lower_mark_eV": -8.5, "upper_mark_eV": -0.4}, "La 4f": {"electrons_per_atom": 0.2, "centre_eV": -1.62, "lower_mark_eV": -5.5, "upper_mark_eV": -0.2}, "Co 3d": {"electrons_per_atom": 7.9, "centre_eV": -1.64, "lower_mark_eV": -3.3, "upper_mark_eV": -0.5}, "Ge 4s": {"electrons_per_atom": 1.4, "centre_eV": -8.51, "lower_mark_eV": -10.4, "upper_mark_eV": -4.6}, "Ge 4p": {"electrons_per_atom": 2.8, "centre_eV": -2.78, "lower_mark_eV": -7.1, "upper_mark_eV": -0.7}}, "states_at_the_fermi_level_per_eV_per_atom": 0.49, "mean_states_per_eV_per_atom_in_ranges_from_the_fermi_level": {"−1.5 to 0 eV": 0.99, "−0.3 to 0 eV": 0.57, "0 to 0.3 eV": 0.5, "0 to 1.5 eV": 0.42}, "shares_at_the_fermi_level_percent": {"Co 3d": 39, "Ge 4p": 26, "La 5d": 25, "La 4f": 4, "Ge 4s": 3, "the rest": 4}, "states_at_the_fermi_level_per_eV_per_atom_of_its_element": {"La 5d": 0.46, "La 4f": 0.073, "Co 3d": 0.95, "Ge 4s": 0.026, "Ge 4p": 0.24}}, "ground_state": {"method": "r²SCAN", "program": "our DFT code", "energy_above_hull_meV_per_atom": 26, "magnetic_order": "antiferromagnetic"}, "notes_on_the_results": {"notes": ["Within 1.5 eV of the Fermi level the density of states, per eV and atom and averaged over about 0.1 eV, is highest (1.28) at −1.25 eV. Within 1.5 eV of the Fermi level it is lowest (0.32) at +0.90 eV."]}, "run_times": {"this_property": ["Our DFT code, r²SCAN single point with density of states (30 atoms, 200 k-points, 960-point k-mesh for the density of states, spin-polarised): 31 min on 16 vCPUs (AMD EPYC)."]}}